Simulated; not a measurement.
{"title": "First ligand exchange, on β-Si₃N₄(0001) with 6.0 NH₂ and 6.0 NH per nm²: Nb(OEt)₅ monomer binds at N–H and loses OEt as EtOH", "sort": "first ligand exchange", "process": "Steps of this sort occur in a precursor's half-cycle of atomic layer deposition. These molecules and this surface are one of many combinations that were calculated for comparison, and need not be a working process.", "equation": "N–H* + Nb(OEt)₅ → N–Nb(OEt)₄* + EtOH", "notation": "A star marks what is bound to the surface. OEt is ethoxo. Nb(OEt)₅ arrives as a monomer. Such compounds can form dimers or chains, and the energies leave out what it takes to part those.", "surface": "β-Si₃N₄(0001) with 6.0 NH₂ and 6.0 NH per nm²", "molecules": ["Nb(OEt)₅, pentaethoxoniobium", "EtOH, ethanol"], "series": [{"series": "on several surfaces: Nb(OEt)₅ monomer binds at X–H and loses OEt as EtOH", "what_changes": "the surface", "here": "β-Si₃N₄(0001) with 6.0 NH₂ and 6.0 NH per nm²"}, {"series": "on β-Si₃N₄(0001) with 6.0 NH₂ and 6.0 NH per nm²: M(OEt)₅ binds at N–H and loses OEt as EtOH", "what_changes": "the central atom M", "here": "Nb (monomer)"}, {"series": "on β-Si₃N₄(0001) with 6.0 NH₂ and 6.0 NH per nm²: NbL₅ binds at N–H and loses L as HL", "what_changes": "the ligand L", "here": "OEt (monomer)"}], "method": {"slab": "The slab was cut from the bulk crystal, with five atomic planes. Its lowest layers are held at the bulk's places, and their cut bonds are capped with H. Its top was annealed with the learned potential PET-MAD-S 1.6, and r²SCAN+rVV10 then chose among several forms. The cell has r²SCAN+rVV10's own lattice constants. The crystal's own narrow channels run straight through the slab, to its held back. For this record DFT relaxed all but the 60 held atoms of the slab's 159 (Si₄₅N₆₉H₄₅), in a periodic cell of 13.16 by 13.16 Å at 120° (1.50 nm²) that is 27.5 Å high. Any DFT that went into making the slab beforehand, as for its lattice constants, was done in our DFT code, another plane-wave PAW code.", "dft": "Plane-wave PAW DFT in VASP 6.6.1, with a cutoff of 500 eV, the Γ point alone, Gaussian smearing of 0.01 eV and a dipole correction. Each gas is one molecule in a box, at the same cutoff. The PAW datasets are VASP's C_GW_new, H_GW, N_GW_new, Nb_sv_GW, O_GW_new and Si, whose projectors are applied in real space on slabs. Structures were converged on r²SCAN+rVV10's own forces, to 0.03 eV/Å unless a doubt says otherwise, by our optimiser, in which a learned potential only chooses the next point. Each energy is then a single point from a fresh start, with its total moment held at a whole number. Where a closed shell on a slab had orbitals that polarise easily, or a narrow gap, a start with opposed moments was tried too, and a triplet if that won, if the gap was narrow or, in r²SCAN+rVV10, if one atom had filled and empty levels close together. A molecule with a small gap was tried at other total moments. Other methods began from r²SCAN+rVV10's moments, and on a slab kept an open shell's total. The lowest state is given, and that search can miss a lower one. The values in HSE06-D3(BJ), rev-vdW-DF2 and RPBE are such single points on r²SCAN+rVV10's structures, and not those methods' own minima or saddles. RPBE has no dispersion term, so can put a state that dispersion binds, as it does a large adsorbed molecule, far too high. Short launches in RPBE start each run, seed its spins, and print the charges of r²SCAN+rVV10's orbitals, which they then hold still. Their energies and forces, of which VASP can warn, aren't used.", "search": "Paths were searched with the potential PET-MAD (PET-MAD-S 1.6, learned from r²SCAN without spin), with D3(BJ) added. From 18 choices of reacting atoms it relaxed 266 poses with the bonds half made, tried to climb from 33 of them to saddles, and drove the bonds from 20 other starts, and found 42 paths, repeats included. The choices were of these sorts: at an NH₂ bonded to one Si, with that group's own hydrogen; at an NH bonded to two Si, with that group's own hydrogen; at an NH₂ bonded to one Si, with the proton of a neighbour, an NH bonded to two Si; at an NH bonded to two Si, with the proton of a neighbour, an NH₂ bonded to one Si; at an NH bonded to two Si, with that group's own hydrogen, from a start that also touches an NH₂ bonded to one Si; at an NH₂ bonded to one Si, with that group's own hydrogen, from a start that also touches an NH bonded to two Si; at an NH₂ bonded to one Si, with that group's own hydrogen, from a start that also touches an NH₂ bonded to one Si. A second learned potential made 190 further searches for saddles and relaxed 200 poses of the adsorbed gas. 10 of the lowest paths were then tried in DFT. The record gives one that runs downhill from the gas if there is one, and otherwise the lowest, preferring those without side reactions. Each saddle has a negative curvature in DFT, and was followed down on both sides. A lower path, or another reaction altogether, may exist. Any barrier between the gas and the path's start wasn't searched for in DFT.", "clusters": "A value “on a cluster” is the slab's in HSE06-D3(BJ), plus the named method's less HSE06-D3(BJ)'s on C10H30NNbO5Si, which is cut from each structure around the reacting atoms, with H on its 3 cut bonds. A gas is its own cluster. Those runs are PySCF's, all-electron and scalar-relativistic (X2C), with density fitting and no counterpoise correction. The functionals are in x2c-TZVPPall with added diffuse functions, and the VV10 and rVV10 terms are evaluated on densities that were converged without them. Whatever the cluster leaves out, such as most of a molecule's binding by dispersion, stays the hybrid's. As a test of the cut, the change from r²SCAN+rVV10 to HSE06-D3(BJ) in the barrier differs by 0.01 eV between cluster and slab, or 1% of that value. In six other cases, ωB97M-V's values on a cluster lay a mean 0.07 eV (6%) from its values on the whole slab in our DFT code, mostly binding more, and 0.19 eV (25%) for one adsorption.", "zero_point_terms": "They are harmonic, from the vibrations of 13 atoms at and around the reacting bonds, with all the others held. Each is for r²SCAN+rVV10's own states, and needn't suit a method whose value is between others. None is given for a value whose free molecule isn't wholly among those atoms. DFT's are from central differences of 0.03 Å, which soften the turning of an X–H, so that a free H₂'s or HF's reads up to about 200i cm⁻¹. "}, "known_errors": ["This sort of step missed our check against measurements. Against 4 measured apparent activation energies, of silanes with silica's OH and of water with Al–CH₃, with zero-point terms added, r²SCAN+rVV10 was off by 0.27 eV on average (31% of their mean size), and too low in 2. On the same structures the error was 0.26 eV (30%) in HSE06-D3(BJ), 0.28 eV (33%) in rev-vdW-DF2, 0.48 eV (56%) in RPBE. Of 5 differences over 0.3 eV between those cases, r²SCAN+rVV10 had the right sign in 3, and was off by 0.45 eV (55%) on average. One reference was measured in supercritical CO₂, and one is our slope through two measured rates. No barrier of a metal precursor, or on a nitride, was checked. As a rough test of energies, one molecule's ligand exchanges in r²SCAN+rVV10 released this share of a whole cycle's measured heat, which includes the film's condensation: 72% for Al₂O₃. These checks, and any counts of repeated searches, are from calculations in our DFT code, another code. On our DFT code's structures for 81 cases, VASP's barriers and energies differed from that code's by a mean 0.016 eV in r²SCAN+rVV10 (1.4% of their mean size), by 0.009 eV or less in HSE06-D3(BJ) and RPBE (under 1%), and by 0.031 eV in rev-vdW-DF2 (3%). In the 38 quickest of 64 cases that were repeated whole, r²SCAN+rVV10's values differed by a median 0.013 eV (1%). But three of those searches ended with another path or site, and had values up to fourfold, or 1.5 eV, apart.", "In 97 random steps of this kind, searched with one potential, a second search with twice the tries found a path more than 0.1 eV lower, or one with no barrier, in 16, where barriers averaged 0.9 eV. Three slower ones hadn't ended, and neither search can find a mechanism that wasn't among its routes.", "In our DFT code, a finer k-mesh moved barriers and reaction energies by under 0.01 eV on average (under 1%), and by 0.17 eV at most.", "Energies are electronic ones, extrapolated to no smearing, with no zero-point, thermal or entropy terms and no spin–orbit coupling. They hold for this slab and coverage, and the slab's size wasn't varied for this case."], "reacting_bonds": {"site_and_mechanism": "at an NH₂ bonded to one Si, with that group's own hydrogen", "bonds_to_form": ["H137–O163", "Nb160–N134"], "bonds_to_break": ["N134–H137"], "bonds_free_to_break_or_stay": ["Nb160–O163"]}, "outcome": "One saddle was found on the path. The path's largest rise is from the adsorbed complex to the products apart.", "values": [{"quantity": "barrier", "definition": "The energy of the saddle less that of the adsorbed complex. The path itself starts 0.05 eV above the latter, and no barrier between those two was calculated.", "eV": {"r²SCAN+rVV10": 0.85, "HSE06-D3(BJ)": 0.84, "rev-vdW-DF2": 0.81, "RPBE": 0.85, "ωB97M-V on a cluster": 0.95}, "agreement": "The slab's 3 methods with dispersion span 0.04 eV, or 5% of r²SCAN+rVV10's value.", "zero_point_term_to_add_eV": {"r²SCAN+rVV10": -0.12}}, {"quantity": "saddle's energy from the gas", "definition": "The energy of the saddle less that of the reactants apart. It's negative where the saddle lies below the gas's level.", "eV": {"r²SCAN+rVV10": -0.52, "HSE06-D3(BJ)": -0.53, "rev-vdW-DF2": -0.33, "RPBE": 1.73, "ωB97M-V on a cluster": -0.46}, "agreement": "The slab's 3 methods with dispersion agree on the sign, and span 0.20 eV, or 38% of r²SCAN+rVV10's value. RPBE, without dispersion, has the opposite sign to r²SCAN+rVV10."}, {"quantity": "reverse barrier", "definition": "The energy of the saddle less that of the path's end.", "eV": {"r²SCAN+rVV10": 0.18, "HSE06-D3(BJ)": 0.2, "rev-vdW-DF2": 0.15, "RPBE": 0.25, "ωB97M-V on a cluster": 0.33}, "agreement": "The slab's 3 methods with dispersion span 0.05 eV, or 28% of r²SCAN+rVV10's value.", "zero_point_term_to_add_eV": {"r²SCAN+rVV10": -0.12}}, {"quantity": "largest rise", "definition": "Each method's own largest rise from one state to a later one, between the reactants and the products, among the states that it calculated. In r²SCAN+rVV10 it's from the adsorbed complex to the products apart.", "eV": {"r²SCAN+rVV10": 1.27, "HSE06-D3(BJ)": 1.05, "rev-vdW-DF2": 1.12, "RPBE": 1.73, "ωB97M-V on a cluster": 1.18}, "agreement": "The slab's 3 methods with dispersion span 0.22 eV, or 17% of r²SCAN+rVV10's value."}, {"quantity": "adsorption energy", "definition": "The energy of the adsorbed complex less that of the reactants apart. It's negative where the gas binds, before it reacts. Only places near the reacting sites were searched.", "eV": {"r²SCAN+rVV10": -1.37, "HSE06-D3(BJ)": -1.37, "rev-vdW-DF2": -1.13, "RPBE": 0.88, "ωB97M-V on a cluster": -1.42}, "agreement": "The slab's 3 methods with dispersion agree on the sign, and span 0.24 eV, or 18% of r²SCAN+rVV10's value. RPBE, without dispersion, has the opposite sign to r²SCAN+rVV10."}, {"quantity": "reaction energy", "definition": "The energy of the products apart less that of the reactants apart. It's negative where the step releases energy. The surface after was relaxed from this path's end, and may not be in its lowest form.", "eV": {"r²SCAN+rVV10": -0.11, "HSE06-D3(BJ)": -0.32, "rev-vdW-DF2": -0.01, "RPBE": 1.04, "ωB97M-V on a cluster": -0.24}, "agreement": "The slab's 3 methods with dispersion agree on the sign, and span 0.31 eV, or 282% of r²SCAN+rVV10's value. RPBE, without dispersion, has the opposite sign to r²SCAN+rVV10."}, {"quantity": "reaction energy to the lowest product found", "definition": "The same equation's energy, to the lowest product of a separate search over sites and conformers, which a learned potential proposed and DFT relaxed. No path to that product was calculated. This case's series take this value. Its route or site, before it relaxed: at an NH₂ bonded to one Si, with that group's own hydrogen, from a start that also touches an NH₂ bonded to one Si. In it N134 is bonded to H140, H137 and Si86; N143 is bonded to H149, Si89 and Nb160; Nb160 is bonded to O179, O187, O171, N143 and O195.", "eV": {"r²SCAN+rVV10": -0.2, "HSE06-D3(BJ)": -0.4, "rev-vdW-DF2": -0.1, "RPBE": 0.99}, "agreement": "The slab's 3 methods with dispersion agree on the sign, and span 0.30 eV, or 150% of r²SCAN+rVV10's value. RPBE, without dispersion, has the opposite sign to r²SCAN+rVV10."}, {"quantity": "reaction energy before anything leaves", "definition": "The energy of the path's end less that of the reactants apart.", "eV": {"r²SCAN+rVV10": -0.7, "HSE06-D3(BJ)": -0.73, "rev-vdW-DF2": -0.47, "RPBE": 1.48, "ωB97M-V on a cluster": -0.79}, "agreement": "The slab's 3 methods with dispersion agree on the sign, and span 0.26 eV, or 37% of r²SCAN+rVV10's value. RPBE, without dispersion, has the opposite sign to r²SCAN+rVV10."}, {"quantity": "desorption energy of what leaves", "definition": "The energy of the products apart less that of the path's end. It includes the surface's relaxation afterwards, and no barrier to it was searched for.", "eV": {"r²SCAN+rVV10": 0.59, "HSE06-D3(BJ)": 0.41, "rev-vdW-DF2": 0.47, "RPBE": -0.44, "ωB97M-V on a cluster": 0.56}, "agreement": "The slab's 3 methods with dispersion agree on the sign, and span 0.18 eV, or 31% of r²SCAN+rVV10's value. RPBE, without dispersion, has the opposite sign to r²SCAN+rVV10."}], "rate_constants": {"about": "log₁₀ of rates in s⁻¹ over one saddle at one site, by harmonic transition-state theory. Each takes its method's energies, and r²SCAN+rVV10's quantum vibrations of the atoms that the zero-point terms cover, with those under 50 cm⁻¹ raised to that. The spread is that of the methods with dispersion. It isn't the whole error, since tunnelling, other paths, anharmonic motion and the other atoms' entropy are left out. None is given where a barrier is too low for the theory, or from a molecule that the method binds by under 3kT. They haven't been checked against measurements, and aren't rates of growth or etching.", "tables": [{"of": "From the adsorbed complex over the saddle. The molecule can desorb instead, so this doesn't rank gases by how readily they react. The products lie above this saddle, so the whole step can be far slower.", "rates": [{"celsius": 100, "log10_per_second": {"r²SCAN+rVV10": 2.9, "HSE06-D3(BJ)": 3.0, "rev-vdW-DF2": 3.5, "RPBE": null, "ωB97M-V on a cluster": 1.5}, "spread_in_decades": 2.0}, {"celsius": 200, "log10_per_second": {"r²SCAN+rVV10": 5.0, "HSE06-D3(BJ)": 5.1, "rev-vdW-DF2": 5.5, "RPBE": null, "ωB97M-V on a cluster": 3.9}, "spread_in_decades": 1.6}, {"celsius": 300, "log10_per_second": {"r²SCAN+rVV10": 6.4, "HSE06-D3(BJ)": 6.5, "rev-vdW-DF2": 6.8, "RPBE": null, "ωB97M-V on a cluster": 5.5}, "spread_in_decades": 1.3}, {"celsius": 400, "log10_per_second": {"r²SCAN+rVV10": 7.3, "HSE06-D3(BJ)": 7.4, "rev-vdW-DF2": 7.7, "RPBE": null, "ωB97M-V on a cluster": 6.6}, "spread_in_decades": 1.1}]}, {"of": "Backwards from the path's end over the saddle. The molecule can desorb instead, so this doesn't rank gases by how readily they react.", "rates": [{"celsius": 100, "log10_per_second": {"r²SCAN+rVV10": 11.8, "HSE06-D3(BJ)": 11.5, "rev-vdW-DF2": null, "RPBE": null, "ωB97M-V on a cluster": 9.8}}, {"celsius": 200, "log10_per_second": {"r²SCAN+rVV10": 12.0, "HSE06-D3(BJ)": 11.8, "rev-vdW-DF2": null, "RPBE": null, "ωB97M-V on a cluster": 10.4}}, {"celsius": 300, "log10_per_second": {"r²SCAN+rVV10": 12.1, "HSE06-D3(BJ)": 11.9, "rev-vdW-DF2": null, "RPBE": null, "ωB97M-V on a cluster": 10.8}}, {"celsius": 400, "log10_per_second": {"r²SCAN+rVV10": 12.2, "HSE06-D3(BJ)": 12.1, "rev-vdW-DF2": null, "RPBE": null, "ωB97M-V on a cluster": 11.1}}]}]}, "notes": ["HSE06-D3(BJ)'s exact exchange is on VASP's coarser grid (PRECFOCK = Fast). "], "states": {"about": "All of these are r²SCAN+rVV10's, unless a key names another method. An atom's number is its place in the cell, and a bonded neighbour is any atom within about 1.3 times the sum of the covalent radii, which at a saddle can be a mere contact. Energies count from the surface before the step, with any arriving gas far away. An imaginary wavenumber is from DFT's curvature along a direction that the optimiser's model gave, so its size is roughly a lower limit. Stiff vibrations are the harmonic ones above 1300 cm⁻¹, of the atoms around the reacting bonds alone. A slab's gap and edges are those of the whole thin slab at its k-points, surface states and underside included, so they aren't the material's own. Where a molecule has no bound empty level, its LUMO is a state of its box. The dipole is the whole cell's, and is positive where its positive end is on top. Bader's charges are from VASP's smooth valence density, in basins that critic2 found, and in tests lay up to 0.23 e from those of our DFT code (about 6% of Si's, and 10% of H's). ", "in_order": [{"state": "the surface before the step", "is": "a minimum", "lengths_Å": {"N134–H137": 1.01}, "stiff_vibrations_per_cm": [1526, 3502, 3602], "bonded_neighbours_Å": {"N134": "H140 1.01, H137 1.01, Si86 1.73", "H137": "N134 1.01"}, "bader_charges_e": {"N134": -1.65, "H137": 0.41}, "gap_eV": {"r²SCAN+rVV10": 3.7, "HSE06-D3(BJ)": 4.14}, "band_edges_from_the_vacuum_eV": {"r²SCAN+rVV10": {"highest_filled": -4.24, "lowest_empty": -0.54}, "HSE06-D3(BJ)": {"highest_filled": -4.87, "lowest_empty": -0.73}}, "dipole_e_Å": 0.75}, {"state": "the arriving gas", "is": "a molecule of NbC₁₀H₂₅O₅", "lengths_Å": {"Nb160–O163": 1.93}, "stiff_vibrations_per_cm": [1373, 1488, 2987, 3025], "bonded_neighbours_Å": {"Nb160": "O187 1.90, O195 1.91, O171 1.92, O179 1.93, O163 1.93", "O163": "C162 1.42, Nb160 1.93"}, "bader_charges_e": {"Nb160": 2.77, "O163": -1.15}, "homo_lumo_gap_eV": {"r²SCAN+rVV10": 4.62, "HSE06-D3(BJ)": 5.74}}, {"state": "the adsorbed complex", "is": "a minimum off the path, the lowest that was found with the gas whole, which may lie at another site", "energy_eV": -1.37, "lengths_Å": {"Nb160–O163": 1.97, "Nb160–N134": 2.39, "Nb160–H137": 2.75}, "stiff_vibrations_per_cm": [1376, 1482, 1572, 2936, 2968, 3395, 3485], "bonded_neighbours_Å": {"N134": "H137 1.02, H140 1.02, Si86 1.78, Nb160 2.39", "H137": "N134 1.02", "Nb160": "O195 1.92, O179 1.93, O171 1.95, O187 1.96, O163 1.97, N134 2.39", "O163": "C162 1.40, Nb160 1.97"}, "bader_charges_e": {"N134": -1.65, "H137": 0.44, "Nb160": 2.83, "O163": -1.18, "sum over the atoms from the gas": -0.11}, "gap_eV": {"r²SCAN+rVV10": 2.79, "HSE06-D3(BJ)": 3.71}, "dipole_e_Å": 0.54}, {"state": "the path's start", "is": "a minimum", "energy_eV": -1.33, "lengths_Å": {"H137–O163": 2.37, "Nb160–N134": 2.35, "N134–H137": 1.02, "Nb160–O163": 1.97}}, {"state": "the saddle", "is": "a saddle", "energy_eV": -0.52, "lengths_Å": {"H137–O163": 1.17, "Nb160–N134": 2.18, "N134–H137": 1.34, "Nb160–O163": 2.27}, "angles_deg": {"N134–H137–O163": 148, "Nb160–O163–H137": 72, "H137–N134–Nb160": 74, "O163–Nb160–N134": 66}, "imaginary_wavenumber_per_cm": 854, "stiff_vibrations_per_cm": [1393, 1474, 1491, 1724, 2968, 3019, 3323], "bonded_neighbours_Å": {"N134": "H140 1.03, H137 1.34, Si86 1.75, Nb160 2.18", "H137": "O163 1.17, N134 1.34, Nb160 2.21", "Nb160": "O187 1.89, O179 1.92, O195 1.93, O171 1.95, O163 2.27, N134 2.18, H137 2.21", "O163": "H137 1.17, C162 1.43, Nb160 2.27"}, "bader_charges_e": {"N134": -1.76, "H137": 0.57, "Nb160": 2.8, "O163": -1.21}, "gap_eV": {"r²SCAN+rVV10": 2.38, "HSE06-D3(BJ)": 3.3}, "dipole_e_Å": 0.81}, {"state": "the path's end", "is": "a minimum", "energy_eV": -0.7, "lengths_Å": {"H137–O163": 0.97, "Nb160–N134": 2.02, "N134–H137": 2.61, "Nb160–O163": 2.39}, "stiff_vibrations_per_cm": [1362, 1406, 1491, 3053, 3122, 3274, 3665], "bonded_neighbours_Å": {"N134": "H140 1.03, Si86 1.73, Nb160 2.02", "H137": "O163 0.97", "Nb160": "O187 1.91, O195 1.93, O171 1.96, O179 1.97, O163 2.39, N134 2.02", "O163": "H137 0.97, C162 1.45, Nb160 2.39"}, "bader_charges_e": {"N134": -1.78, "H137": 0.65, "Nb160": 2.79, "O163": -1.21}, "gap_eV": {"r²SCAN+rVV10": 2.66, "HSE06-D3(BJ)": 3.57}, "dipole_e_Å": 0.79}, {"state": "the surface after the step", "is": "a minimum", "lengths_Å": {"Nb160–N134": 1.95}, "stiff_vibrations_per_cm": [3130], "bonded_neighbours_Å": {"N134": "H140 1.04, Si86 1.74, Nb160 1.95", "Nb160": "O195 1.91, O187 1.92, O171 1.95, O179 1.95, N134 1.95"}, "bader_charges_e": {"N134": -1.73, "Nb160": 2.72}, "gap_eV": {"r²SCAN+rVV10": 2.83, "HSE06-D3(BJ)": 3.74}, "band_edges_from_the_vacuum_eV": {"r²SCAN+rVV10": {"highest_filled": -4.32, "lowest_empty": -1.49}, "HSE06-D3(BJ)": {"highest_filled": -4.93, "lowest_empty": -1.18}}, "dipole_e_Å": 0.69}, {"state": "the leaving gas", "is": "a molecule of C₂H₆O", "lengths_Å": {"H137–O163": 0.96}, "stiff_vibrations_per_cm": [1429, 1511, 2962, 2994, 3808], "bonded_neighbours_Å": {"H137": "O163 0.96", "O163": "H137 0.96, C162 1.43"}, "bader_charges_e": {"H137": 0.61, "O163": -1.18}, "homo_lumo_gap_eV": {"r²SCAN+rVV10": 6.29, "HSE06-D3(BJ)": 6.94}}]}, "structures": {"about": "Positions in Å of the reacting groups and the atoms that hold them, with the vacuum along +z. The slab is periodic in its plane, so two bonded atoms may be printed a cell apart. The minima and saddles are r²SCAN+rVV10's.", "the path's start": "Si86 1.52 9.84 12.99; N134 1.93 8.95 14.47; H137 2.94 8.83 14.50; H140 1.57 8.00 14.36; Nb160 1.54 9.43 16.74; C161 5.53 8.08 17.54; C162 4.28 7.96 16.69; O163 3.48 9.11 16.79; H164 6.18 7.22 17.40; H165 6.08 8.99 17.27; H166 5.27 8.15 18.60; H167 4.57 7.80 15.64; H168 3.70 7.07 16.99; C169 2.34 13.68 17.17; C170 2.58 12.23 17.54; O171 1.93 11.35 16.66; H172 1.27 13.92 17.19; H173 2.73 13.90 16.17; H174 2.85 14.34 17.88; H175 2.20 12.04 18.56; H176 3.66 12.01 17.55; C177 2.63 8.11 20.21; C178 2.40 9.51 19.69; O179 1.44 9.54 18.66; H180 1.71 7.69 20.62; H181 2.99 7.46 19.41; H182 3.39 8.12 21.00; H183 3.34 9.93 19.31; H184 2.04 10.16 20.50; C185 -2.18 10.45 17.74; C186 -1.22 10.89 16.65; O187 -0.32 9.85 16.35; H188 -2.78 9.59 17.41; H189 -1.63 10.16 18.64; H190 -2.87 11.26 17.99; H191 -1.78 11.16 15.74; H192 -0.67 11.78 16.98; C193 -0.99 6.64 17.49; C194 0.52 6.59 17.63; O195 1.16 7.52 16.80; H196 -1.46 5.91 18.16; H197 -1.35 7.64 17.74; H198 -1.31 6.42 16.46; H199 0.89 5.58 17.38; H200 0.79 6.79 18.67", "the saddle": "Si86 1.52 9.83 13.04; N134 1.92 9.00 14.52; H137 3.03 9.01 15.27; H140 1.71 8.00 14.37; Nb160 1.28 9.41 16.56; C161 5.36 7.96 17.49; C162 4.17 7.78 16.57; O163 3.51 9.03 16.34; H164 5.94 7.04 17.55; H165 6.01 8.75 17.10; H166 5.06 8.24 18.50; H167 4.51 7.37 15.60; H168 3.47 7.05 17.00; C169 2.28 13.60 17.12; C170 2.52 12.14 17.45; O171 1.85 11.27 16.56; H172 1.21 13.83 17.16; H173 2.64 13.83 16.12; H174 2.80 14.24 17.83; H175 2.17 11.92 18.47; H176 3.60 11.91 17.43; C177 2.78 8.03 20.08; C178 2.60 9.40 19.45; O179 1.61 9.39 18.45; H180 1.86 7.71 20.58; H181 3.04 7.28 19.32; H182 3.58 8.05 20.82; H183 3.55 9.74 19.01; H184 2.31 10.12 20.22; C185 -2.48 10.65 17.64; C186 -1.40 11.02 16.64; O187 -0.53 9.93 16.43; H188 -3.09 9.82 17.26; H189 -2.03 10.34 18.59; H190 -3.13 11.50 17.82; H191 -1.85 11.30 15.67; H192 -0.82 11.88 17.00; C193 -1.16 6.54 17.53; C194 0.35 6.63 17.63; O195 0.86 7.53 16.68; H196 -1.55 5.86 18.29; H197 -1.60 7.53 17.69; H198 -1.47 6.17 16.55; H199 0.81 5.64 17.48; H200 0.64 6.98 18.63", "the path's end": "Si86 1.54 9.81 13.03; N134 2.04 8.97 14.45; H137 4.34 8.56 15.61; H140 1.95 7.96 14.25; Nb160 1.67 9.23 16.42; C161 5.69 6.89 17.10; C162 4.21 7.18 17.01; O163 3.96 8.51 16.50; H164 5.84 5.90 17.54; H165 6.15 6.89 16.11; H166 6.20 7.62 17.73; H167 3.70 6.46 16.37; H168 3.73 7.16 17.99; C169 2.34 13.42 17.15; C170 2.71 11.99 17.49; O171 2.30 11.08 16.49; H172 1.25 13.54 17.09; H173 2.77 13.74 16.20; H174 2.71 14.09 17.94; H175 2.25 11.70 18.44; H176 3.80 11.91 17.62; C177 2.74 8.23 20.47; C178 2.96 9.29 19.41; O179 2.04 9.18 18.36; H180 1.71 8.27 20.84; H181 2.93 7.23 20.09; H182 3.42 8.40 21.32; H183 3.99 9.23 19.01; H184 2.87 10.28 19.88; C185 -1.57 10.31 18.26; C186 -0.90 10.82 17.01; O187 -0.15 9.79 16.40; H188 -2.29 9.52 18.03; H189 -0.83 9.91 18.96; H190 -2.11 11.12 18.76; H191 -1.63 11.17 16.27; H192 -0.23 11.66 17.24; C193 -0.63 6.35 17.73; C194 0.88 6.44 17.59; O195 1.24 7.35 16.59; H196 -0.90 5.65 18.52; H197 -1.04 7.33 17.98; H198 -1.10 6.01 16.80; H199 1.30 5.45 17.35; H200 1.32 6.76 18.54"}, "run_times": ["search for the step's paths with the learned potential PET-MAD and D3(BJ) (200 atoms): 13,077 s on 16 vCPUs (AMD EPYC).", "first guesses at the step's saddles with the learned potential PET-MAD and D3(BJ) (200 atoms): 1,353 s on 16 vCPUs (AMD EPYC).", "searches for saddles and their ends with a learned potential, and not DFT, 3 runs (200 atoms): 58 to 588 s each on one shared H100.", "relaxations with a learned potential, and not DFT, 2 runs (191 to 200 atoms): 51 to 83 s each on one shared H100.", "checks of the proposed structures with the learned potential PET-MAD and D3(BJ), 2 runs (200 atoms): 103 to 629 s each on 8 vCPUs (Intel Xeon).", "search for the lowest product with the learned potential PET-MAD and D3(BJ) (200 atoms): 1,182 s on 16 vCPUs (AMD EPYC).", "single points of a molecule or a capped cluster in HSE06-D3(BJ), ωB97M-V, r²SCAN+rVV10, in a triple-zeta basis, in PySCF, 2 runs (7 to 9 atoms): 25 to 29 s each on 8 vCPUs (AMD EPYC, Intel Xeon).", "single points of a molecule or a capped cluster in HSE06-D3(BJ), ωB97M-V, r²SCAN+rVV10, in a triple-zeta basis, in PySCF, 2 runs (39 to 41 atoms): 609 to 737 s each on 16 vCPUs (AMD EPYC).", "single points of a molecule or a capped cluster in HSE06-D3(BJ), ωB97M-V, r²SCAN+rVV10, in a triple-zeta basis, in PySCF, 3 runs (48 atoms): 485 to 597 s each on 32 vCPUs (AMD EPYC)."]}